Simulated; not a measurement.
{"formula": "Sr2P2S6", "space_group": "P2_1/c", "property": "phonon spectrum", "method": {"name": "harmonic phonons by finite displacements in r²SCAN", "program": "The DFT code for the forces and phonopy 4.13 for the interpolation, with our own scripts for the force constants and sums", "known_error": "In our tests of r²SCAN on insulators without moments, the highest optical frequency at Γ, without any longitudinal shift, was typically 1.3% from the measured one (91 crystals) and the entropy at 298 K 1.2% (62), with nine in ten within about 6 and 4%, but one soft polar mode was 30% too low."}, "notes": ["The force constants are from frozen waves at 8 distinct wavevectors, on a superlattice that is at least 13 Å across.", "The LO–TO splitting is from Born charges and ε∞ found by perturbation theory with r²SCAN.", "The optical frequencies at Γ are without the shift of the longitudinal modes.", "The sums over the modes are given whether or not the crystal survives to each temperature, and leave out anharmonicity and thermal expansion.", "An instability between the calculated wavevectors could be missed, as could a weak one to a uniform strain.", "The Debye temperature is that of a Debye spectrum with the same mean frequency, and can lie far from the usual one, which rests on the sound waves.", "The dispersion's lines are in the reciprocal axes of the conventional cell, and run from Γ up to the wave that doubles the primitive cell. A point with * is interpolated, which is least sure for the lowest branches, and can make a real mode imaginary. At ζ = 0 the longitudinal modes have their shift for that direction.", "Wavevectors q are in the reciprocal axes of the conventional cell.", "The remaining notes are on the crystal's structure and ground state.", "The gap in r²SCAN is typically 20 to 30% too narrow, by our tests."], "structure": {"cell": {"a": 6.717, "b": 7.632, "c": 11.436, "beta": 124.27}, "sites": [["Sr", "4e", 0.2092, 0.1132, 0.2493], ["P", "4e", 0.1285, 0.6071, 0.0655], ["S", "4e", 0.0894, 0.2025, 0.9415], ["S", "4e", 0.2794, 0.688, 0.9633], ["S", "4e", 0.3602, 0.5037, 0.2589]], "relaxed_in": "r²SCAN", "starting_structure": "a calculated one from the Materials Project"}, "values": {"has_imaginary_modes": false, "highest_frequency_cm-1": 625, "optical_frequencies_at_gamma_cm-1": [70, 71, 77, 80, 81, 85, 89, 94, 105, 107, 110, 113, 114, 116, 118, 123, 130, 135, 135, 140, 143, 143, 149, 169, 172, 177, 183, 193, 196, 202, 207, 214, 216, 230, 236, 253, 254, 262, 262, 274, 278, 288, 293, 382, 384, 444, 446, 556, 556, 573, 576, 581, 583, 594, 608, 608, 612], "highest_longitudinal_frequency_at_gamma_cm-1": 625, "frequencies_at_zone_boundary_cm-1": {"q = (1/2, 0, 0)": [38, 51, 57, 59, 60, 73, 75, 81, 86, 89, 95, 96, 104, 110, 112, 114, 120, 122, 124, 127, 130, 134, 143, 150, 151, 152, 162, 173, 184, 186, 199, 200, 204, 209, 214, 218, 237, 238, 250, 254, 265, 266, 272, 273, 287, 297, 381, 384, 444, 445, 555, 560, 575, 583, 585, 588, 597, 602, 612, 615], "q = (0, 0, 1/2)": [45, 45, 47, 47, 70, 70, 82, 82, 84, 84, 94, 94, 102, 102, 115, 115, 121, 121, 128, 128, 137, 137, 146, 146, 149, 149, 174, 174, 180, 180, 197, 197, 205, 205, 214, 214, 234, 234, 255, 255, 263, 263, 275, 275, 293, 293, 383, 383, 447, 447, 556, 556, 576, 576, 581, 581, 599, 599, 621, 621], "q = (0, 1/2, 0)": [47, 47, 57, 57, 77, 77, 79, 79, 86, 86, 89, 89, 108, 108, 111, 111, 114, 114, 136, 136, 139, 139, 142, 142, 143, 143, 171, 171, 185, 185, 194, 194, 204, 204, 213, 213, 234, 234, 254, 254, 262, 262, 275, 275, 296, 296, 384, 384, 448, 448, 555, 555, 575, 575, 585, 585, 601, 601, 616, 616], "q = (0, 1/2, 1/2)": [50, 50, 57, 57, 66, 66, 75, 75, 90, 90, 104, 104, 105, 105, 112, 112, 119, 119, 126, 126, 139, 139, 141, 141, 142, 142, 172, 172, 185, 185, 194, 194, 204, 204, 215, 215, 234, 234, 255, 255, 261, 261, 275, 275, 293, 293, 384, 384, 447, 447, 555, 555, 578, 578, 581, 581, 600, 600, 618, 618], "q = (1/2, 0, 1/2)": [50, 50, 58, 58, 68, 68, 76, 76, 88, 88, 96, 96, 107, 107, 108, 108, 121, 121, 122, 122, 137, 137, 145, 145, 155, 155, 169, 169, 183, 183, 199, 199, 206, 206, 215, 215, 240, 240, 251, 251, 265, 265, 273, 273, 292, 292, 382, 382, 444, 444, 558, 558, 579, 579, 589, 589, 605, 605, 607, 607], "q = (1/2, 1/2, 0)": [50, 50, 60, 60, 69, 69, 77, 77, 88, 88, 89, 89, 102, 102, 117, 117, 119, 119, 128, 128, 135, 135, 144, 144, 157, 157, 168, 168, 187, 187, 199, 199, 205, 205, 212, 212, 239, 239, 253, 253, 264, 264, 272, 272, 293, 293, 383, 383, 446, 446, 557, 557, 576, 576, 592, 592, 600, 600, 612, 612], "q = (1/2, 1/2, 1/2)": [56, 56, 58, 58, 67, 67, 73, 73, 88, 88, 95, 95, 98, 98, 115, 115, 123, 123, 125, 125, 134, 134, 147, 147, 157, 157, 170, 170, 188, 188, 196, 196, 203, 203, 213, 213, 239, 239, 253, 253, 265, 265, 272, 272, 293, 293, 383, 383, 446, 446, 558, 558, 579, 579, 594, 594, 601, 601, 609, 609]}, "dispersion_cm-1": {"(ζ, 0, 0)": {"ζ = 0": [0, 0, 0, 70, 71, 77, 81, 82, 85, 89, 94, 105, 107, 111, 113, 116, 116, 123, 130, 135, 135, 136, 140, 143, 149, 152, 169, 172, 177, 183, 193, 196, 202, 207, 214, 216, 230, 240, 254, 254, 262, 262, 274, 278, 293, 295, 382, 384, 444, 450, 556, 556, 573, 581, 583, 586, 594, 608, 612, 616], "ζ = 1/4*": [22, 34, 55, 58, 66, 72, 77, 79, 88, 91, 97, 101, 102, 110, 110, 116, 118, 123, 126, 128, 135, 136, 142, 146, 146, 156, 166, 173, 180, 182, 198, 199, 205, 206, 213, 217, 235, 239, 252, 253, 264, 264, 273, 274, 290, 296, 382, 384, 444, 448, 556, 558, 573, 580, 587, 587, 595, 605, 614, 615], "ζ = 1/2": [38, 51, 57, 59, 60, 73, 75, 81, 86, 89, 95, 96, 104, 110, 112, 114, 120, 122, 124, 127, 130, 134, 143, 150, 151, 152, 162, 173, 184, 186, 199, 200, 204, 209, 214, 218, 237, 238, 250, 254, 265, 266, 272, 273, 287, 297, 381, 384, 444, 445, 555, 560, 575, 583, 585, 588, 597, 602, 612, 615]}, "(0, ζ, 0)": {"ζ = 0": [0, 0, 0, 70, 71, 77, 80, 81, 85, 89, 94, 105, 107, 110, 114, 116, 118, 123, 123, 132, 135, 140, 143, 143, 147, 149, 172, 172, 178, 183, 193, 196, 202, 207, 214, 216, 230, 236, 253, 254, 262, 262, 274, 278, 288, 304, 382, 384, 446, 451, 556, 556, 573, 576, 581, 587, 594, 608, 612, 618], "ζ = 1/4*": [25, 32, 42, 68, 72, 73, 78, 82, 86, 90, 91, 101, 107, 108, 113, 113, 118, 118, 127, 134, 138, 140, 142, 144, 145, 146, 172, 173, 180, 185, 194, 196, 203, 206, 214, 214, 231, 235, 253, 254, 262, 263, 274, 277, 290, 301, 383, 384, 447, 450, 556, 556, 574, 576, 583, 587, 596, 606, 613, 618], "ζ = 1/2": [47, 47, 57, 57, 77, 77, 79, 79, 86, 86, 89, 89, 108, 108, 111, 111, 114, 114, 136, 136, 139, 139, 142, 142, 143, 143, 171, 171, 185, 185, 194, 194, 204, 204, 213, 213, 234, 234, 254, 254, 262, 262, 275, 275, 296, 296, 384, 384, 448, 448, 555, 555, 575, 575, 585, 585, 601, 601, 616, 616]}, "(0, 0, ζ)": {"ζ = 0": [0, 0, 0, 70, 71, 77, 80, 81, 85, 89, 94, 105, 107, 110, 113, 115, 116, 123, 130, 134, 135, 135, 140, 143, 149, 153, 169, 175, 177, 186, 193, 196, 202, 207, 214, 216, 230, 236, 254, 257, 262, 262, 274, 278, 293, 293, 382, 384, 444, 450, 556, 556, 573, 577, 581, 583, 594, 608, 612, 625], "ζ = 1/4*": [24, 25, 37, 61, 63, 80, 80, 83, 84, 91, 95, 102, 103, 106, 114, 114, 116, 123, 129, 133, 135, 139, 140, 145, 148, 153, 171, 175, 178, 183, 196, 196, 203, 207, 214, 215, 232, 236, 254, 257, 262, 263, 274, 277, 293, 293, 383, 384, 445, 449, 556, 556, 574, 578, 580, 583, 596, 604, 616, 624], "ζ = 1/2": [45, 45, 47, 47, 70, 70, 82, 82, 84, 84, 94, 94, 102, 102, 115, 115, 121, 121, 128, 128, 137, 137, 146, 146, 149, 149, 174, 174, 180, 180, 197, 197, 205, 205, 214, 214, 234, 234, 255, 255, 263, 263, 275, 275, 293, 293, 383, 383, 447, 447, 556, 556, 576, 576, 581, 581, 599, 599, 621, 621]}}, "density_of_states": {"bin_width_cm-1": 40, "percent_of_modes": [1, 11, 16, 15, 10, 10, 10, 3, 0, 3, 0, 3, 0, 3, 8, 5]}, "mean_frequency_cm-1": 246, "mean_frequency_by_element_cm-1": {"Sr": 100, "P": 420, "S": 237}, "debye_temperature_of_the_mean_frequency_K": 472, "widest_gap_cm-1": 104, "branch_groups": [{"branches": 36, "range_cm-1": [0, 218], "kinetic_energy_percent": {"S": 60, "Sr": 33}}, {"branches": 2, "range_cm-1": [230, 242], "kinetic_energy_percent": {"S": 88, "P": 10}}, {"branches": 6, "range_cm-1": [250, 278], "kinetic_energy_percent": {"S": 84, "P": 14}}, {"branches": 2, "range_cm-1": [287, 304], "kinetic_energy_percent": {"S": 58, "P": 40}}, {"branches": 2, "range_cm-1": [381, 384], "kinetic_energy_percent": {"S": 80, "P": 20}}, {"branches": 2, "range_cm-1": [443, 451], "kinetic_energy_percent": {"S": 78, "P": 22}}, {"branches": 2, "range_cm-1": [555, 560], "kinetic_energy_percent": {"P": 75, "S": 25}}, {"branches": 8, "range_cm-1": [573, 625], "kinetic_energy_percent": {"P": 64, "S": 36}}], "zero_point_energy_meV_per_atom": 45.8, "vibrational_free_energy_meV_per_atom": {"50 K": 45, "100 K": 42, "200 K": 25, "298 K": 0, "600 K": -119, "1000 K": -333}, "vibrational_entropy_J_per_K_mol_atoms": {"50 K": 3.3, "100 K": 9.9, "200 K": 21.0, "298 K": 29.1, "600 K": 45.1, "1000 K": 57.5}, "isochoric_heat_capacity_J_per_K_mol_atoms": {"50 K": 6.3, "100 K": 12.9, "200 K": 18.9, "298 K": 21.5, "600 K": 23.9, "1000 K": 24.6}, "isochoric_specific_heat_at_298_K_J_per_g_K": 0.5, "mean_on_site_force_constant_N_per_m": {"Sr": 61, "P": 395, "S": 146}, "rms_displacement_along_one_axis_at_298_K_Å": {"Sr": 0.121, "P": 0.1, "S": 0.119}, "rms_displacement_along_one_axis_at_0_K_Å": {"Sr": 0.048, "P": 0.047, "S": 0.057}, "rms_displacement_by_axis_at_298_K_Å": {"Sr": {"a": 0.129, "b": 0.116, "c": 0.119}, "P": {"a": 0.104, "b": 0.099, "c": 0.101}, "S": {"a": 0.123, "b": 0.12, "c": 0.117}}}, "ground_state": {"method": "r²SCAN", "program": "dft", "energy_above_hull_meV_per_atom": 0, "magnetic_order": "none"}, "notes_on_the_results": {"notes": ["The zone's boundary is listed only where a wave doubles the cell. The softest mode there has 52% of its kinetic energy on Sr, 36% on S and 12% on P."]}, "run_times": {"this_property": ["r²SCAN single point (20 atoms, 32 k-points): 20 s on 4 vCPUs (AMD EPYC).", "r²SCAN single point, 137 runs: from 7 s to 36 s (both of those: 20 atoms, 32 k-points) on 16 vCPUs, summing to 43 min.", "r²SCAN DFPT permittivity and Born charges with their ground state (20 atoms, 24 k-points, further k-points of its own for the field's response): 15 s on 16 vCPUs (AMD EPYC).", "phonopy, phonon spectrum and thermal properties from given force constants (20 atoms): 4 s on 4 vCPUs (AMD EPYC).", "phonopy, phonon density of states from given force constants (20 atoms): 2 s on 4 vCPUs (AMD EPYC).", "phonopy, phonon dispersion from given force constants (20 atoms): 2 s on 4 vCPUs (AMD EPYC).", "Together these used 12 vCPU-hours."]}}